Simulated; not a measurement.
{"property": "how strain changes a hop's barrier", "host": "zinc-blende GaP", "formula": "GaP", "defect": "an interstitial Au", "symbol": "Au_i", "method": "Plane-wave PAW DFT, in a supercell of 256 sites with one k-point away from Γ, Gaussian smearing of 0.01 eV and no symmetry, at 0 K and without vibrations, dispersion or spin–orbit coupling. The starts are the lowest form and the highest saddle of the lowest path for long-range travel that a search with elastic bands had found in r²SCAN, without strain and with an older build. r²SCAN relaxed the atoms to 0.005 eV/Å without strain, and to 0.01 at each strain of the series. The saddle, to twice those forces, came from a minimum-mode search that tested its curvature and order once but not its ends, and was mostly followed by relaxations across that mode and our own Newton steps along it. HSE06 and PBEsol each moved the atoms again, without strain. Each method has its own lattice and elastic constants, and its cutoff's middle is 450 eV in r²SCAN, 390 eV in HSE06 and 390 eV in PBEsol. Each relaxed cell was searched for lower electronic states. A strained one starts from the unstrained structure and magnetic order, so another form may come lower under strain. Dipoles come from the stress less the perfect supercell's, averaged over the defect's own symmetry. Charged formation energies have Kumagai and Oba's correction, with r²SCAN's static permittivity and its slope in the strain. Their dipoles take the band edge's own slope, in place of the program's estimated offset. A barrier is a plain difference of energies.", "known_error": "This kind missed its check against measurements. The main methods missed five measured migration volumes, all small, by 93% of their mean size on average. Only one was in a host with a gap, germanium, where r²SCAN has the right sign but over twice the size. No saddle's anisotropy was checked. A migration volume can depend on the supercell's size, mostly in oxides and Ge. In r²SCAN a larger supercell changed 13 of 77 migration volumes by over 10% and 0.5 Å³, with a median of 19% among those. Ten of them were among the 32 in oxides, and two among the five in Ge.", "definitions": "Strain and stress are positive in tension. The conventional cell's a lies along x and its b in the plane of x and y, and tensors are listed as xx, yy, zz, yz, xz and xy. The elastic dipole is minus the formation energy's slope in the strain, with the atoms' chemical potentials fixed. The relaxation volume is that energy's slope in the pressure, where 1 Å³ is 6.24 meV/GPa. It's the crystal's change of volume at a fixed number of sites. An atom's listed neighbours are only its nearest, and may leave out bonds that are over about a tenth longer. A charged defect's values depend on where its electrons go, and have the Fermi level tied to the valence band's top unless they name the conduction band. Where a strain splits either edge, dipoles and slopes take its mean. The barrier is the saddle's energy over the lowest form's, which needn't lie beside it, and leaves out the defect's formation. The migration dipole is the saddle's less the mean over the lowest form's orientations, and a positive migration volume means that pressure raises the barrier. Under biaxial strain the crystal is a film on the named plane with a free face, and under uniaxial stress a bar along the named direction with free sides, both by linear elasticity. Slopes are for the printed orientation under each equivalent plane or direction. The series takes at each sign the one that lowers the energy most, as if the defect could turn, and does so for the form and the saddle separately, so it gives the easiest copy of this hop, which needn't be enough for long-range travel. The barrier's slopes hold only while a strain splits the lowest form's orientations by less than kT.", "notes": ["Another form lay within 0.15 eV of the lowest, and could fall below it under strain.", "This charge needn't be the stable one at a given Fermi level."], "host_crystal": {"space_group": "F-43m", "a_b_c_Å": {"r²SCAN": [5.452, 5.452, 5.452], "HSE06": [5.465, 5.465, 5.465], "PBEsol": [5.438, 5.438, 5.438]}, "volume_per_atom_Å3": {"r²SCAN": 20.26, "HSE06": 20.4, "PBEsol": 20.1}, "bulk_modulus_GPa": {"r²SCAN": 88, "HSE06": 88, "PBEsol": 85}, "elastic_constants_in_r²SCAN_GPa": {"C11": 142, "C12": 61, "C44": 73}, "band_gap_eV": {"r²SCAN": 1.85, "HSE06": 2.27, "PBEsol": 1.46}, "gap_under_pressure_meV_per_GPa": {"r²SCAN": -19.1, "HSE06": -20.1, "PBEsol": -21.1}}, "lowest_form": {"charge": 1, "net_spin_μB": 0, "structure_in_r²SCAN": {"point_group_within_0.04_Å": "1", "in_words": "One Au lies between the sites, with 2 P at 2.31 to 2.42 Å, 1 Ga at 2.41 Å, 1 P at 2.69 Å and 2 Ga at 2.70 to 2.72 Å. The host's other largest moves are Ga by 0.58 Å and P by 0.49 Å.", "nearest_atoms_Å": ["Au 0.00 0.00 0.00", "P 0.22 -1.98 -1.18", "Ga 2.26 -0.10 0.82", "P 0.48 1.17 2.06", "P -2.31 1.03 -0.90", "Ga -1.03 -0.38 -2.46", "Ga -0.94 2.50 0.50"]}, "Bader_charges_and_volumes_in_r²SCAN": "Au -0.31 e and 21.6 Å³; the perfect host's Ga +0.92 e and 14.7 Å³; the perfect host's P -0.92 e and 25.8 Å³", "elastic_dipole_eV": {"r²SCAN": [14.7, 12.3, 12.9, 2.3, 3.3, 2.4], "HSE06": [14.3, 12.0, 12.7, 2.3, 3.2, 2.2], "PBEsol": [13.6, 11.5, 12.0, 1.9, 3.0, 2.0]}, "relaxation_volume_Å3": {"r²SCAN": 24.3, "HSE06": 23.7, "PBEsol": 23.3}, "relaxation_volume_with_the_Fermi_level_at_the_conduction_band_Å3": {"r²SCAN": 21.2, "HSE06": 20.5, "PBEsol": 19.9}}, "saddle": {"charge": 1, "net_spin_μB": 0, "structure_in_r²SCAN": {"point_group_within_0.04_Å": "m", "in_words": "One Au lies between the sites, with 1 P at 2.31 Å, 1 Ga at 2.39 Å, 1 Ga at 2.62 Å and 2 P at 2.78 Å. One Ga has 3 P at 2.24 to 2.39 Å and 1 Au at 2.39 Å, and lies 0.76 Å from a site of Ga, which in the perfect crystal has 4 neighbours at a mean 2.36 Å. The host's other largest moves are P by 0.45 Å and Ga by 0.32 Å.", "nearest_atoms_Å": ["Ga -0.83 -0.18 -0.83", "Au 0.83 0.18 0.83", "P -1.84 -1.91 -1.84", "P 1.30 -2.04 1.30", "P 1.00 1.01 -1.81", "P -1.81 1.01 1.00", "Ga 2.62 -0.50 2.62"]}, "Bader_charges_and_volumes_in_r²SCAN": "Au -0.25 e and 21.5 Å³; Ga +0.89 e and 15.1 Å³", "elastic_dipole_eV": {"r²SCAN": [13.3, 12.2, 13.3, -2.1, 5.6, -2.1], "HSE06": [12.6, 11.7, 12.6, -1.9, 5.1, -1.9], "PBEsol": [12.0, 11.2, 12.0, -1.7, 4.8, -1.7]}, "relaxation_volume_Å3": {"r²SCAN": 23.6, "HSE06": 22.5, "PBEsol": 22.2}, "relaxation_volume_with_the_Fermi_level_at_the_conduction_band_Å3": {"r²SCAN": 20.5, "HSE06": 19.3, "PBEsol": 18.8}}, "hop": {"largest_moves_between_its_ends": "Au by (1.5, -0.1, -1.3) Å and Ga by (-0.6, 0.5, 0.1) Å", "barrier_eV": {"r²SCAN": 0.51, "HSE06": 0.48, "PBEsol": 0.44}, "migration_dipole_eV": {"r²SCAN": [0.0, -1.1, 0.0, -2.1, 5.6, -2.1], "HSE06": [-0.4, -1.2, -0.4, -1.9, 5.1, -1.9], "PBEsol": [-0.3, -1.2, -0.3, -1.7, 4.8, -1.7]}, "migration_volume_Å3": {"r²SCAN": -0.7, "HSE06": -1.2, "PBEsol": -1.2}, "slopes_of_the_barrier": {"meV_per_%_of_biaxial_strain": {"(0 0 1), (1 0 0)": {"r²SCAN": 11, "HSE06": 13, "PBEsol": 12}, "(0 1 0)": {"r²SCAN": -9, "HSE06": -3, "PBEsol": -4}}, "meV_per_%_of_strain_under_uniaxial_stress": {"[1 1 0], [0 1 1]": {"r²SCAN": 27, "HSE06": 26, "PBEsol": 23}, "[1 -1 0], [0 1 -1]": {"r²SCAN": -16, "HSE06": -13, "PBEsol": -11}, "[1 0 -1]": {"r²SCAN": 52, "HSE06": 50, "PBEsol": 47}, "[1 0 1]": {"r²SCAN": -61, "HSE06": -53, "PBEsol": -50}}}, "classical_rates_with_an_assumed_prefactor_of_1e13_per_s": {"at_400_°C": {"log10_of_hops_per_s": {"r²SCAN": 9.2, "HSE06": 9.4, "PBEsol": 9.7}, "factor_at_1_GPa_of_pressure": {"r²SCAN": 1.1, "HSE06": 1.1, "PBEsol": 1.1}, "range_of_the_methods_in_decades": 0.6}}}, "agreement_of_the_methods": "Each of the defect's volumes and slopes has 3 methods. Of the 11 that aren't close to zero, they agree on every sign, and their range is a median 15% of the largest size.", "series_in_r²SCAN": {"hydrostatic_pressure": {"volume_change_%": [-1.5, 0.0, 1.5], "pressure_GPa": [1.36, 0.0, -1.27], "lowest_form": {"mean_distance_from_Au_to_its_2_nearest_P_Å": [2.361, 2.365, 2.368]}, "saddle": {"mean_distance_from_Au_to_its_1_nearest_P_Å": [2.317, 2.315, 2.313]}, "barrier_eV": [0.504, 0.51, 0.515]}, "biaxial_strain_on_(0 0 1)_unless_another_is_named": {"strain_%": [-2.0, -1.0, 0.0, 1.0, 2.0], "stress_GPa": [-3.24, -1.57, 0.0, 1.46, 2.83], "volume_change_per_unit_strain": 1.15, "lowest_form": {"plane": ["(1 0 0)", "(1 0 0)", null, "(0 1 0)", "(0 1 0)"], "mean_distance_from_Au_to_its_2_nearest_P_Å": [2.342, 2.352, 2.365, 2.362, 2.358]}, "saddle": {"plane": ["(0 0 1)", "(0 0 1)", null, "(0 1 0)", "(0 1 0)"], "mean_distance_from_Au_to_its_1_nearest_P_Å": [2.313, 2.314, 2.315, 2.308, 2.305]}, "barrier_eV": [0.53, 0.522, 0.51, 0.518, 0.526]}, "uniaxial_stress_along_[1 1 0]_unless_another_is_named": {"strain_%": [-1.0, 0.0, 1.0], "stress_GPa": [-1.52, 0.0, 1.45], "volume_change_per_unit_strain": 0.56, "lowest_form": {"direction": ["[0 1 -1]", null, "[1 0 1]"], "mean_distance_from_Au_to_its_2_nearest_P_Å": [2.363, 2.365, 2.363]}, "saddle": {"direction": ["[1 0 -1]", null, "[1 0 1]"], "mean_distance_from_Au_to_its_1_nearest_P_Å": [2.311, 2.315, 2.305]}, "barrier_eV": [0.493, 0.51, 0.492]}}, "run_times": ["r²SCAN relaxation and search for lower states of the perfect supercell, in the DFT code (256 atoms): 176 s on 32 vCPUs (AMD EPYC).", "r²SCAN relaxation and search for lower states, in the DFT code (257 atoms): 395 s on 32 vCPUs (AMD EPYC 9755).", "r²SCAN relaxations and searches for lower states under strain of the perfect supercell, in the DFT code, 7 runs (256 atoms): 272 to 649 s each on 32 vCPUs (AMD EPYC).", "r²SCAN relaxations and searches for lower states under strain, in the DFT code (257 atoms): 2,899 s on 32 vCPUs (AMD EPYC 9755).", "r²SCAN saddle search and search for lower states, in the DFT code (257 atoms): 1,304 s on 32 vCPUs (AMD EPYC 9755).", "r²SCAN saddle searches and searches for lower states under strain, in the DFT code (257 atoms): 2,841 s on 32 vCPUs (AMD EPYC 9755).", "HSE06 relaxation and search for lower states of the perfect supercell, in the DFT code (256 atoms): 56 s on one H200.", "HSE06 relaxation and search for lower states, in the DFT code (257 atoms): 62 s on one H100.", "HSE06 saddle search and search for lower states, in the DFT code (257 atoms): 65 s on one H100.", "PBEsol relaxation and search for lower states of the perfect supercell, in the DFT code (256 atoms): 196 s on 16 vCPUs (AMD EPYC).", "PBEsol relaxation and search for lower states, in the DFT code (257 atoms): 416 s on 16 vCPUs (AMD EPYC 9755).", "PBEsol saddle search and search for lower states, in the DFT code (257 atoms): 301 s on 16 vCPUs (Intel Xeon 6975P-C)."]}